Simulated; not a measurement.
{"formula": "Cs2SO4", "space_group": "Pnma", "property": "the electronic and static permittivities, Born charges and optical vibrations at Γ", "method": {"name": "the dielectric response, starting from the crystal as relaxed in r²SCAN+rVV10", "program": "our DFT code", "run_in": "r²SCAN+rVV10", "as_run": ["Our DFT code calculated the response to a field by perturbation theory in r²SCAN, and the vibrations at Γ from displacements in r²SCAN+rVV10, for the relaxed crystal."], "by_quantity": ["birefringence: r²SCAN, of the electrons alone, at long wavelengths; in size", "electronic permittivity: r²SCAN", "refractive index: r²SCAN, of the electrons alone, at long wavelengths"], "in_general": "Perturbation theory gives the electronic permittivity and, except in most magnets, the Born charges. Where it can't take the ground state's functional, another stands in. Harmonic vibrations give the ions' part. Against measurements, r²SCAN's electronic permittivity was typically 5% off (HSE06's 2%), at worst 31% high or 66% low, and the top frequency 3%. Across 120 crystals, r²SCAN's static permittivity was typically 4% off below 20, and 21% above. Our DFT code gives the electrons' response and force constants. A repeat uses VASP. Our own scripts take slopes where runs give only forces or Berry phases, impose symmetry and sum rules, find the modes, and apply Gonze and Lee's formulas."}, "notes": ["Our DFT code calculated the response to a field by perturbation theory in r²SCAN, and the vibrations at Γ from displacements in r²SCAN+rVV10, for the relaxed crystal."], "structure": {"cell": {"a": 8.166, "b": 6.197, "c": 10.836}, "sites": [["Cs", "4c", 0.014, 0.25, 0.1986], ["Cs", "4c", 0.325, 0.25, 0.9079], ["S", "4c", 0.2574, 0.25, 0.5828], ["O", "4c", 0.2015, 0.25, 0.452], ["O", "4c", 0.4388, 0.25, 0.589], ["O", "8d", 0.1922, 0.0542, 0.6452]], "relaxed_in": "r²SCAN+rVV10", "starting_structure": "a measured one from the Crystallography Open Database"}, "values": {"electronic_permittivity": "2.52 (in r²SCAN)", "static_permittivity": 6.1, "refractive_index": "1.589 (in r²SCAN)", "birefringence": "0.006 (in r²SCAN)", "lowest_optical_vibration_at_Γ_in_cm⁻¹": 42, "highest_vibration_at_Γ_without_the_longitudinal_shift_in_cm⁻¹": 1136, "highest_vibration_at_Γ_with_the_longitudinal_shift_in_cm⁻¹": 1153}, "notes_on_the_results": {"notes": ["Electronic permittivity ε∞, with the ions held: 2.51 along a, 2.53 along b and 2.52 along c, with a mean of 2.52. Well below the gap and above the vibrations, the mean gives a refractive index of 1.589, and the birefringence is 0.006.", "Born charges in e, as means over directions: Cs1 +1.42, Cs2 +1.37, S +3.32, O1 −1.54 (principal values −2.30, −1.19 and −1.13), O2 −1.48 (principal values −2.25, −1.12 and −1.07), O3 −1.54 (principal values −2.34, −1.17 and −1.12).", "Static permittivity, with the ions free and the cell held: 5.90 along a, 6.42 along b and 6.10 along c, with a mean of 6.14. Of the 3.61 that the ions add to the mean, 0.74 comes from the vibration at 120 cm⁻¹ (kinetic energy 61% O, 21% Cs and 17% S), 0.68 from that at 108 cm⁻¹ (64% O, 22% Cs and 15% S) and 0.66 from that at 96 cm⁻¹ (76% O, 13% Cs and 11% S). The polar vibrations' mean frequency, weighted by what each adds and taken over inverse squares, is 118 cm⁻¹. That leaves out those under 76 cm⁻¹, which together add only 0.09.", "Optical vibrations at Γ, without the longitudinal shift, run from 42 to 1136 cm⁻¹, and number 81. The lowest one's kinetic energy is 79% Cs and 16% O, and the highest one's 54% O and 45% S. With the field that a long polar wave brings, the highest frequency in any direction is 1153 cm⁻¹."]}, "run_times": {"this_calculation": ["Our DFT code, r²SCAN+rVV10 finite-difference Γ-point phonons with their ground state (28 atoms, 24 k-points): 2.2 min on 16 vCPUs (AMD EPYC).", "Our DFT code, r²SCAN DFPT permittivity and Born charges with their ground state (28 atoms, 24 k-points, 24-point k-mesh for the density and further k-points of its own for the field's response): 15 s on 16 vCPUs (AMD EPYC).", "Together these used 40 vCPU-minutes."]}}